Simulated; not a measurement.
{"title": "The residual resistivity of Ru (hcp) with Sn on sites of Ru, 12.0 for each 100 of all its sites", "composition, at.%": {"Ru": 88.0, "Sn": 12.0}, "the perfect crystal": "Ru (hcp), P6_3/mmc (194)", "series": ["The residual resistivity of Ru (hcp) with Sn on sites of Ru", "The residual resistivity of Ru (hcp) with defects, about 12 for each 100 of all the crystal's sites", "The residual resistivity of metals with Sn on sites of the host, about 12 for each 100 of all the crystal's sites"], "method": "The Kubo–Greenwood formula, summed by our own script on the levels and velocities of plane-wave PAW DFT in VASP 6.6.1, in r²SCAN, PBEsol and LDA, all on structures that PBEsol relaxed at 400 eV on 2×2×2 k-points. Each method has one self-consistent run on each cell, on 8 other inequivalent k-points, at 400 eV, with a Gaussian smearing of 0.1 eV and the PBE PAW datasets Ru and Sn. The runs have no spin, and no moments were tried. A periodic cell conducts perfectly by itself, so each one's conductivity, as a mean over directions, was summed with an added scattering rate η of 0.1 to 0.5 eV (a Lorentzian's half width), and fitted to 1/(ρ + aη) + cη. The result is the cells' mean ρ, and the extrapolation is our own. The atoms are at rest, so it leaves out phonons, as well as grain boundaries, surfaces, spin–orbit coupling and localisation beyond the cell.", "structures found by": "Three supercells of different shapes each had 192 Ru sites. In each, 23 random Ru atoms were replaced by Sn. Each cell was shaken and relaxed on the learned potential PET-MAD, and PBEsol then relaxed its atoms and its cell. The disorder is frozen in, and wasn't annealed. We didn't calculate whether the crystal would hold so much, or would hold it in this form, so a real film may instead have other defects, clusters or a second phase.", "our tests": "We compared about 680 of our results with about 3 defects for each 100 sites, in PBEsol, with the dilute limit by another method and program, which they needn't match exactly. In hosts with ample carriers, about 530 defects with no spin gave a median of 0.99 times that limit, with four fifths between 0.78 and 1.22 times, and all between 0.3 and 2.5. Another 70 weak scatterers, whose limit is under 5 µΩ·cm, gave 0.8 to 2.3 times, and 34 that were run with spin 0.2 to 1.9. In semimetals and other hosts with few carriers, 46 gave 0.1 to 3.3 times. That leaves out the cases that we call unresolved and ten whose guests lay in another place, and no larger amount was compared. The functionals share these errors, so their spread is no bound on them.", "lab check": "This method narrowly passed its lab check on crystals. r²SCAN (or PBEsol, for three with moments) was off by a factor of 1.32 on average, where our limit for passing is 1.35, against the measured residual resistivities of 21 crystals with 2 to 26% of vacancies or solutes. It gave 0.6 to 1.3 times the measured value, but 3.5 times for one nitride whose perfect crystal is unstable. It put in the right order all ten pairs that differ only in amount, and whose measured values differ by over 20%. None had interstitials or exchanged atoms, and none was of NiAl, TiN, Ru, Mo, Rh or Ir.", "results": {"r²SCAN": {"the residual resistivity, in µΩ·cm": 86.6, "the same from each cell alone, µΩ·cm": [89.0, 81.8, 89.2], "the same from η of 0.2 to 0.6 eV, µΩ·cm": 86.9, "the same for the perfect crystal, which should give zero, µΩ·cm": 0.3, "states at the Fermi level, per eV and atom": 0.83, "the perfect crystal's states there": 0.83}, "PBEsol": {"the residual resistivity, in µΩ·cm": 85.5, "the same from each cell alone, µΩ·cm": [87.7, 80.9, 88.0], "the same from η of 0.2 to 0.6 eV, µΩ·cm": 85.8, "the same for the perfect crystal, which should give zero, µΩ·cm": 0.3, "states at the Fermi level, per eV and atom": 0.87, "the perfect crystal's states there": 0.85}, "LDA": {"the residual resistivity, in µΩ·cm": 84.6, "the same from each cell alone, µΩ·cm": [86.6, 80.1, 87.0], "the same from η of 0.2 to 0.6 eV, µΩ·cm": 84.8, "the same for the perfect crystal, which should give zero, µΩ·cm": 0.3, "states at the Fermi level, per eV and atom": 0.87, "the perfect crystal's states there": 0.86}}, "the methods' range, as % of their mean": 2, "the resistivity over the number of defects for each 100 of all the sites, µΩ·cm": {"r²SCAN": 7.2, "PBEsol": 7.1, "LDA": 7.1}, "each element's rough share of the states at the Fermi level within the atoms' spheres, in r²SCAN, %": {"Ru": 97, "Sn": 3}, "the relaxed cells, in PBEsol": {"density, g/cm³": 12.2, "the perfect crystal's density, g/cm³": 12.7, "swelling over the perfect crystal with as many sites, % by volume (unsure by 0.5 points or more)": 5.7, "the largest principal strain of any cell against the perfect crystal, at equal volumes, % (unsure by up to 2 points)": 0.9, "rms move of the atoms from their sites, Å": 0.1, "shortest and typical distance from an atom of the first element to the nearest of the second, Å": {"Sn–Sn": [2.78, 2.89], "Sn–Ru": [2.59, 2.66], "Ru–Ru": [2.5, 2.59]}}, "the first cell": {"vectors, Å": [[5.452, -9.452, -8.715], [10.895, 0.018, 8.69], [-5.469, -9.447, 8.698]], "atoms, Å": [["Ru", 1.38, -15.06, 1.03], ["Ru", 2.7, -15.73, 3.14], ["Ru", 1.4, -13.45, 3.36], ["Ru", 0.01, -12.61, 5.41], ["Ru", 1.33, -13.36, 7.62], ["Ru", -1.38, -10.23, 5.43], ["Ru", -0.06, -11.02, 7.59], ["Ru", -2.74, -7.89, 5.42], ["Ru", -1.39, -8.68, 7.58], ["Ru", 2.74, -17.32, 0.95], ["Ru", 4.14, -18.14, 3.13], ["Ru", 5.44, -15.64, 7.69], ["Ru", 2.73, -12.7, 1.0], ["Ru", 4.0, -13.34, 3.13], ["Ru", 2.65, -12.62, 5.49], ["Ru", 4.08, -13.36, 7.72], ["Ru", 1.31, -10.18, 1.12], ["Ru", 2.6, -11.12, 3.24], ["Ru", 1.26, -10.23, 5.46], ["Ru", 2.69, -11.02, 7.67], ["Ru", 1.3, -10.3, 9.74], ["Ru", 2.83, -10.92, 11.82], ["Ru", -0.01, -7.88, 1.08], ["Ru", 1.25, -8.67, 3.27], ["Ru", -0.03, -7.88, 5.41], ["Ru", 1.3, -8.68, 7.55], ["Ru", -0.08, -7.86, 9.69], ["Ru", 1.24, -8.68, 11.82], ["Ru", -1.39, -5.53, 5.43], ["Ru", -0.04, -6.33, 7.59], ["Ru", 4.07, -14.98, 1.06], ["Ru", 5.48, -15.8, 3.16], ["Ru", 2.74, -12.6, -3.29], ["Ru", 4.06, -13.4, -1.15], ["Ru", 6.85, -14.95, 5.47], ["Ru", 8.18, -15.64, 7.75], ["Ru", 5.38, -12.68, 1.04], ["Ru", 6.81, -13.41, 3.25], ["Ru", 6.87, -13.38, 7.74], ["Ru", 5.48, -12.58, 9.8], ["Ru", 6.81, -13.35, 11.97], ["Ru", 4.1, -10.24, -3.28], ["Ru", 5.39, -11.15, -1.22], ["Ru", 5.45, -11.0, 3.24], ["Ru", 5.5, -10.97, 7.75], ["Ru", 4.11, -10.27, 9.74], ["Ru", 5.45, -11.0, 11.93], ["Ru", 2.72, -7.84, -3.27], ["Ru", 3.95, -8.65, -1.17], ["Ru", 2.64, -7.8, 1.03], ["Ru", 2.63, -7.82, 5.5], ["Ru", 4.05, -8.65, 7.64], ["Ru", 4.21, -8.72, 11.9], ["Ru", 9.56, -18.1, 7.58], ["Ru", 1.36, -5.53, 1.13], ["Ru", 2.58, -6.24, 3.26], ["Ru", 1.3, -5.54, 5.4], ["Ru", 2.58, -6.27, 7.53], ["Ru", 6.71, -14.98, 1.02], ["Ru", 8.13, -15.61, 3.15], ["Ru", -0.04, -3.14, 1.13], ["Ru", 1.35, -3.93, 3.2], ["Ru", 5.42, -12.62, -3.34], ["Ru", 6.73, -13.42, -1.23], ["Ru", 9.52, -15.0, 9.81], ["Ru", -0.03, -15.67, 3.25], ["Ru", 8.26, -12.48, 5.44], ["Ru", 9.5, -13.35, 7.68], ["Ru", 8.13, -12.56, 9.85], ["Ru", -1.39, -13.43, 3.34], ["Ru", 6.79, -10.2, 1.16], ["Ru", 8.05, -10.97, 3.34], ["Ru", 6.87, -10.15, 5.48], ["Ru", 8.09, -11.0, 7.67], ["Ru", 6.83, -10.21, 9.84], ["Ru", 8.17, -11.0, 11.95], ["Ru", 6.79, -10.22, 14.12], ["Ru", -2.72, -10.97, 7.54], ["Ru", 5.38, -7.84, -3.28], ["Ru", 5.42, -7.81, 1.09], ["Ru", 6.85, -8.67, 3.27], ["Ru", 5.5, -7.87, 5.49], ["Ru", 6.87, -8.68, 7.64], ["Ru", 5.56, -7.88, 9.84], ["Ru", 6.84, -8.65, 11.97], ["Ru", 5.56, -7.89, 14.13], ["Ru", -4.12, -8.67, 7.62], ["Ru", 4.1, -5.51, -3.23], ["Ru", 5.41, -6.24, -1.1], ["Ru", 4.04, -5.49, 0.99], ["Ru", 3.97, -5.49, 5.36], ["Ru", 4.09, -5.56, 9.79], ["Ru", 5.47, -6.3, 11.88], ["Ru", 10.89, -15.74, 7.63], ["Ru", -2.71, -12.57, 5.37], ["Ru", 4.13, -3.94, -1.14], ["Ru", 2.73, -3.13, 1.11], ["Ru", 3.97, -3.9, 3.22], ["Ru", 2.69, -3.16, 5.41], ["Ru", 3.95, -3.97, 7.52], ["Ru", 9.52, -13.34, 3.23], ["Ru", 1.37, -0.86, 0.96], ["Ru", 2.73, -1.64, 3.2], ["Ru", 6.79, -10.34, -3.38], ["Ru", 8.06, -11.07, -1.2], ["Ru", -0.06, -17.32, 0.98], ["Ru", 10.99, -12.6, 5.42], ["Ru", 1.41, -13.47, -1.14], ["Ru", 9.44, -10.09, 1.13], ["Ru", 9.43, -10.11, 5.43], ["Ru", 9.49, -10.17, 9.85], ["Ru", -0.04, -10.98, 3.34], ["Ru", 9.48, -8.6, -1.04], ["Ru", 8.18, -7.83, 1.19], ["Ru", 9.48, -8.53, 3.31], ["Ru", 8.16, -7.82, 5.46], ["Ru", 9.51, -8.54, 7.64], ["Ru", 8.19, -7.87, 9.8], ["Ru", -1.36, -8.65, 3.28], ["Ru", 1.28, -14.95, 5.46], ["Ru", 8.19, -6.25, -0.98], ["Ru", 6.81, -5.49, 1.0], ["Ru", 8.26, -6.27, 3.28], ["Ru", 6.93, -5.5, 5.47], ["Ru", 8.26, -6.29, 7.62], ["Ru", 6.92, -5.62, 9.84], ["Ru", 8.18, -6.3, 11.97], ["Ru", 12.34, -14.98, 5.42], ["Ru", 2.72, -15.75, -1.13], ["Ru", 5.42, -3.14, 0.98], ["Ru", 5.36, -3.25, 5.41], ["Ru", 6.9, -3.9, 7.54], ["Ru", 12.36, -13.46, 3.33], ["Ru", -1.42, -10.24, 9.72], ["Ru", 5.33, -1.55, 3.12], ["Ru", 9.46, -10.3, -3.35], ["Ru", 12.36, -10.15, 5.38], ["Ru", 2.74, -11.09, -1.19], ["Ru", 10.82, -7.84, 1.21], ["Ru", 12.29, -8.54, 3.27], ["Ru", 10.9, -7.84, 5.44], ["Ru", 1.37, -8.54, -1.11], ["Ru", 9.56, -5.47, 1.11], ["Ru", 10.88, -6.26, 3.25], ["Ru", 9.58, -5.46, 5.43], ["Ru", 10.85, -6.32, 7.61], ["Ru", 9.55, -5.48, 9.79], ["Ru", -0.02, -6.32, 3.26], ["Ru", 2.74, -12.57, 9.71], ["Ru", 9.63, -3.91, 3.24], ["Ru", 8.29, -3.19, 5.5], ["Ru", 9.49, -3.92, 7.64], ["Ru", 8.27, -3.12, 9.78], ["Ru", -1.37, -3.94, 3.28], ["Ru", 8.22, -1.57, 7.62], ["Ru", 12.29, -10.25, 1.14], ["Ru", 13.71, -11.03, 3.23], ["Ru", 5.54, -17.4, 5.46], ["Ru", 13.67, -7.83, 1.18], ["Ru", 4.0, -8.69, -5.43], ["Ru", 6.82, -14.94, 9.84], ["Ru", 13.67, -6.29, 3.27], ["Ru", 12.28, -5.52, 5.34], ["Ru", 2.75, -6.32, -1.12], ["Ru", 10.9, -3.09, 5.34], ["Ru", 4.17, -10.26, 14.11], ["Ru", 10.86, -1.51, 7.59], ["Ru", 14.98, -10.21, 1.06], ["Ru", 5.36, -11.1, -5.47], ["Sn", 0.02, -12.65, 1.19], ["Sn", 4.1, -14.94, 5.39], ["Sn", 5.61, -12.56, 5.47], ["Sn", 4.05, -10.32, 0.99], ["Sn", 4.0, -10.23, 5.52], ["Sn", 3.96, -8.62, 3.25], ["Sn", 2.71, -7.88, 9.79], ["Sn", 8.22, -17.29, 5.24], ["Sn", 6.69, -8.71, -1.04], ["Sn", 5.47, -6.24, 3.28], ["Sn", 5.44, -6.26, 7.58], ["Sn", 9.61, -14.84, 5.43], ["Sn", 8.07, -12.58, 1.05], ["Sn", 6.72, -8.72, -5.6], ["Sn", 10.86, -10.91, 3.33], ["Sn", 10.88, -10.91, 7.5], ["Sn", 8.21, -7.94, -3.32], ["Sn", 6.9, -3.77, 3.24], ["Sn", 11.04, -12.81, 1.11], ["Sn", 10.73, -11.07, -1.07], ["Sn", 6.8, -0.94, 5.26], ["Sn", 12.27, -8.54, -0.94], ["Sn", 1.36, -3.93, -1.11]]}, "run_times": ["relaxations with the learned potential PET-MAD, and not DFT, 4 runs (192 atoms): 24 to 38 s each on 4 vCPUs (AMD EPYC).", "PBEsol relaxation, in VASP, 4 runs (192 atoms): 1,174 to 6,929 s each on 32 vCPUs (AMD EPYC).", "r²SCAN single point with optical matrix elements, in VASP, 6 runs (192 atoms): 1,785 to 3,545 s each on 32 vCPUs (AMD EPYC, Intel Xeon).", "PBEsol single point with optical matrix elements, in VASP, 6 runs (192 atoms): 1,512 to 4,180 s each on 32 vCPUs (AMD EPYC).", "LDA single point with optical matrix elements, in VASP, 6 runs (192 atoms): 1,645 to 3,692 s each on 32 vCPUs (AMD EPYC)."]}